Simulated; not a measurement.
{"formula": "TaB2", "space_group": "P6/mmm", "property": "the elastic constants, and the bulk, shear and Young's moduli", "method": {"name": "small strains, starting from the crystal as relaxed in optB86b-vdW", "program": "VASP 6.6.1", "run_in": "optB86b-vdW", "as_run": ["VASP strained the relaxed crystal, in optB86b-vdW."], "in_general": "The cell is strained slightly along each independent direction, its atoms are relaxed, and the elastic constants are read from the stresses, in the ground state's own method and magnetic order. The moduli are Hill's means for a dense polycrystal at 0 K. They say how a perfect crystal gives at first, and nothing of when it yields or breaks. Our DFT code, VASP or ABINIT gives the forces and stresses, and our own scripts fit the constants to them. Outside our DFT code they also relax the atoms, and they correct VASP's stress for its cutoff."}, "notes": ["VASP strained the relaxed crystal, in optB86b-vdW."], "values": {"bulk_modulus_in_GPa": 308, "shear_modulus_in_GPa": 196, "Young's_modulus_in_GPa": 485}, "structure": {"cell": {"a": 3.094, "c": 3.318}, "sites": [["Ta", "1a", 0, 0, 0], ["B", "2d", "1/3", "2/3", 0.5]], "relaxed_in": "optB86b-vdW", "starting_structure": "a measured one from the Crystallography Open Database"}, "notes_on_the_results": {"notes": ["Elastic constants in GPa (atoms relaxed under strains of about 2%, x along a and y in the plane of a and b): C₁₁ = 599, C₁₂ = 142, C₁₃ = 216, C₃₃ = 440, C₄₄ = 212.", "A polycrystal, by Hill's mean: bulk modulus 308 GPa, shear modulus 196 GPa, Young's modulus 485 GPa, Poisson's ratio 0.24."]}, "run_times": {"this_calculation": ["The learned potential PET-OMat, finite-difference Hessian to precondition DFT's relaxation, 4 runs (3 atoms): 1 to 8 s each on 4 vCPUs (AMD EPYC), summing to 18 s.", "VASP, optB86b-vdW relaxation in a fixed cell for the elastic constants, 4 runs (3 atoms, 12,672 k-points): from 47 s (1 step) to 3.3 min (2 steps) on 16 vCPUs, summing to 8.1 min.", "Together these used 2.2 vCPU-hours."]}}